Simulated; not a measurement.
{"formula": "CeIr2B2C", "space_group": "I4/mmm", "property": "Mössbauer parameters", "of": {"nucleus": "193Ir"}, "method": {"name": "r²SCAN", "program": "dft", "known_error": "These runs use the DFT code's usual PAW data, as the ground state did."}, "notes": ["The hyperfine field rests on the calculated magnetic order, leaves out its orbital and dipolar parts, which can be as large, and isn't given as a value. It has hardly been tested at this nucleus, and may be several times off.", "Spin–orbit coupling is left out, which can move the gradients at and beside Ce and Ir. In our tests it moved some heavy elements' by next to nothing, and Bi's in Bi₂Se₃ by over half.", "The gradients are those of the magnetic state, whose order, uneven filling of the orbitals or slight distortion can give a site a gradient or an asymmetry that the structure's symmetry forbids.", "The remaining notes are on the crystal's structure and ground state.", "r²SCAN leaves the 4f electron of trivalent Ce at the Fermi level, which can make an insulator a metal. A partly filled 4f shell has several states in r²SCAN, and a calculation can end in one that is up to 0.1 eV per atom above the lowest."], "caution": "The crystal's structure or ground state is in some doubt; see the notes after the results.", "structure": {"cell": {"a": 3.843, "c": 10.332}, "sites": [["Ce", "2a", 0, 0, 0], ["Ir", "4d", 0, 0.5, 0.25], ["B", "4e", 0, 0, 0.3532], ["C", "2b", 0, 0, 0.5]], "relaxed_in": "r²SCAN", "starting_structure": "a measured one from the Crystallography Open Database"}, "values": {"sites": {"Ir": {"isomer_shift_mm_per_s": 0.61, "quadrupole_splitting_mm_per_s": 7.33, "Vzz_1e21_V_per_m2": 47.5, "asymmetry": 0.01, "Vzz_axis": "along c", "contact_hyperfine_field_T": null}}}, "ground_state": {"method": "r²SCAN", "program": "dft", "energy_above_hull_meV_per_atom": 4, "magnetic_order": "antiferromagnetic"}, "notes_on_the_results": {"notes": ["The parameters are for atoms at rest. Velocities are for the γ ray of 73 keV. The splitting has the sign of eQVzz, for the ground level's tabulated quadrupole moment Q of +751 mb (Stone, IAEA, INDC(NDS)-0833, 2021).", "At Ir the calculation gives a contact hyperfine field of zero.", "By Löwdin's projections in the DFT code, Ir's d orbitals hold 7.88 electrons, and dxy + dx²−y² − (dxz + dyz)/2 − dz² is −0.23, with z along the axis of Vzz. These counts move charge from anions to cations, so they compare only between sites with like neighbours, and to about 0.03 electron. A positive imbalance makes Vzz more positive, but uneven p orbitals, which aren't counted, often outweigh it.", "The isomer shift is against Ir metal, from the density at the nucleus by a straight line that is fitted to the measured shifts of 7 sites. So few sites make the known error itself unsure, and five of them are complex ions, which we calculated in salts of our own choice.", "The remaining notes are on the crystal's structure and ground state.", "DFT often gives a metal weak moments that the real one lacks, so this one's may not be real."]}, "run_times": {"this_property": ["r²SCAN single point with electric field gradients (12 atoms, 1,400 k-points, spin-polarised): 73 s on 16 vCPUs (Intel Xeon).", "r²SCAN single point with electric field gradients on a coarser k-mesh as a check (12 atoms, 640 k-points, spin-polarised): 5.3 min on 4 vCPUs (Intel Xeon).", "r²SCAN single point (12 atoms, 600 k-points, spin-polarised): 46 s on 16 vCPUs (AMD EPYC).", "Together these used 53 vCPU-minutes."]}}